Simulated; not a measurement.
{"title": "the first reaction of H• near the Si–Si back bond of (*GeH)(*Si)₂SiH, on Si₀.₅Ge₀.₅(100)-(2×1), with one H on each dimer atom, at site 6", "sort": "an etchant's first reaction at a bond", "process": "chemical etching, by neutral molecules or atoms in a vacuum, with no ions, light or solvent", "equation": "the surface + H(g) → H (on its neighbour Si47), with the surface's Ge38–Si47 parted", "notation": "A star marks an atom that is bound to the rest of the solid, a dot a dangling bond, and (g) one molecule or atom in the gas.", "surface": "Si₀.₅Ge₀.₅(100)-(2×1), with one H on each dimer atom.", "molecules": ["H, hydrogen atom"], "method": {"slab": "The slab was cut from the bulk crystal, with 7 atomic layers and an H-capped back. The lowest 2 layers and their H are held. For this record DFT relaxed all but the 32 held atoms of the slab's 80 (Ge₂₈Si₂₈H₂₄), in a periodic cell of 11.07 by 11.07 Å at 90° (1.22 nm²) that is 25 Å high. The cell's sides and the held atoms' places were set beforehand, with our DFT code, another plane-wave PAW code.", "dft": "Plane-wave PAW DFT in VASP 6.6.1, with a cutoff of 500 eV, a 2×2 mesh of k-points shifted from Γ by 0.5 and 0.5 of a step, Gaussian smearing of 0.01 eV and a dipole correction. Each gas is one molecule in a box, at the same cutoff. The PAW datasets are VASP's Ge_GW, H_GW and Si, whose projectors are applied in real space on slabs. Structures were converged on r²SCAN+rVV10's own forces, to 0.03 eV/Å unless a doubt says otherwise, by our optimiser, in which a learned potential only chooses the next point. Each energy is then a single point from a fresh start, with its total moment held at a whole number. Where a closed shell on a slab had orbitals that polarise easily, or a narrow gap, a start with opposed moments was tried too, and a triplet if that won, if the gap was narrow or, in r²SCAN+rVV10, if one atom had filled and empty levels close together. A molecule with a small gap was tried at other total moments. Other methods began from r²SCAN+rVV10's moments, and on a slab kept an open shell's total. The lowest state is given, and that search can miss a lower one. The values in HSE06-D3(BJ), rev-vdW-DF2 and RPBE are such single points on r²SCAN+rVV10's structures, and not those methods' own minima or saddles. RPBE has no dispersion term, so can put a state that dispersion binds, as it does a large adsorbed molecule, far too high. Short launches in RPBE start each run, seed its spins, and print the charges of r²SCAN+rVV10's orbitals, which they then hold still. Their energies and forces, of which VASP can warn, aren't used. HSE06's exact exchange is on VASP's coarser grid (PRECFOCK = Fast), which by an estimate puts about 1% of such cases off by 0.02 to 0.05 eV, or over 10% of a small value.", "search": "Paths were searched with the potential PET-MAD (PET-MAD-S 1.6, learned from r²SCAN without spin), with D3(BJ) added. From 3 choices of reacting atoms it relaxed 80 poses with the bonds half made, tried to climb from 5 of them to saddles, and drove the bonds from 10 other starts, and found 8 paths, repeats included. The choices were of these sorts: at the reacting atom; at its neighbour. One of the lowest paths was then tried in DFT. A lower path, or another reaction altogether, may exist. Any barrier between the gas and the path's start wasn't searched for in DFT. Beside those counts, a second search from 24 new starts, with another learned potential, offered DFT no further path. Paths that begin after some other reaction were refused.", "clusters": "A value “on a cluster” is the slab's in HSE06-D3(BJ), plus the named method's less HSE06-D3(BJ)'s on H19Ge6Si4, which is cut from each structure around the reacting atoms, with H on its 14 cut bonds. A gas is its own cluster. Those runs are PySCF's, all-electron and scalar-relativistic (X2C), with density fitting and no counterpoise correction. The functionals are in x2c-TZVPPall with added diffuse functions, and the VV10 and rVV10 terms are evaluated on densities that were converged without them. Whatever the cluster leaves out, such as most of a molecule's binding by dispersion, stays the hybrid's. As a test of the cut, the change from r²SCAN+rVV10 to HSE06-D3(BJ) in the reaction energy differs by 0.02 eV between cluster and slab, or 2% of that value. In six steps of deposition, ωB97M-V's values on a cluster lay a mean 0.07 eV (6%) from its values on the whole slab in our DFT code, mostly binding more, and 0.19 eV (25%) for one adsorption.", "zero_point_terms": "They are harmonic, from the vibrations of 8 atoms at and around the reacting bonds, with all the others held. DFT's are from central differences of 0.03 Å, which soften the turning of an X–H, so that a free H₂'s or HF's reads up to about 200i cm⁻¹. "}, "known_errors": ["For five abstractions of H from silanes and germane by H or Br atoms in the gas, whose measured activation energies are 0.03 to 0.22 eV, r²SCAN+rVV10 and HSE06-D3(BJ) gave no barrier, and CCSD(T) on r²SCAN+rVV10's paths was 67% too low, so all missed our mark. The highest step of one atom's removal didn't predict the measured activation energies of eight whole etches of Si and SiO₂, and missed our mark. Three of those, all by halogens or their atoms, had a stage for which no path to a stable product was found, and the other five were off by 0.8 eV on average (about 80%). These checks, and any counts of repeated searches, are from calculations in our DFT code, another code. The quickest 26 of 28 steps that were searched afresh in both codes had the same sort of outcome, though in one a search found only a part of the path. Their r²SCAN+rVV10 barriers and other energies differed by a mean 0.018 eV (under 2%), and by at most 0.05 eV but for two reaction energies (0.13 and 0.28 eV), whose searches probably found different products. The other 2 weren't compared.", "In a random 44 steps with a whole barrier, a harder search from another seed moved that by a mean 0.04 eV (3%), and lowered no highest saddle by over 0.05 eV, but in two it found only a barrier 0.3 or 0.5 eV (5 or 48%) higher. Of eight with a partial or stray path, it lowered one by 1.05 eV (75% of those barriers' mean). Of 11 with no barrier, it gave a saddle in one. ", "Energies are electronic ones, extrapolated to no smearing, with no zero-point, thermal or entropy terms and no spin–orbit coupling. They hold for this slab and coverage, and the slab's size wasn't varied for this case.", "Only this bond was searched, so the etchant may react more easily at another. "], "doubts": ["Semilocal DFT spreads an unpaired electron too widely, which usually lowers a radical's barriers, and can remove them.", "The alloy is one random arrangement, with each layer half Ge and every dimer Si–Ge, whereas Ge gathers at a real face.", "Some of these results are doubtful; see the notes after them."], "reacting_bonds": {"mechanism_searched": "A search for the cleavage of just this bond found no path from the whole etchant and surface. So this one asked only for the radical's binding to either of its atoms, and the equation tells what followed. A further try then did find a path for that cleavage, which has a record of its own.", "how_the_search_began": "at its neighbour", "bonds_to_form": ["Si47–H81"]}, "outcome": "No barrier was found along this path. DFT followed it downhill to the reacted state. It starts 0.10 eV below the reactants apart, with the gas's nearest atom 2.4 Å from one of the surface's.", "values": [{"quantity": "barrier from the path's start to its end", "definition": "No saddle was found, in r²SCAN+rVV10. The other methods didn't test that.", "eV": {"r²SCAN+rVV10": 0.0}}, {"quantity": "reaction energy", "definition": "The energy of the path's end less that of the reactants apart. It's negative where the step releases energy. The product is the minimum in which this path ends, and may not be the lowest.", "eV": {"r²SCAN+rVV10": -1.19, "HSE06-D3(BJ)": -1.08, "rev-vdW-DF2": -1.35, "RPBE": -1.13, "ωB97M-V on a cluster": -1.15}, "agreement": "The slab's 3 methods with dispersion agree on the sign, and span 0.27 eV, or 23% of r²SCAN+rVV10's value. RPBE, without dispersion, has the same sign as r²SCAN+rVV10.", "zero_point_term_to_add_eV": {"r²SCAN+rVV10": 0.18}}], "states": {"about": "All of these are r²SCAN+rVV10's, unless a key names another method. An atom's number is its place in the cell, and a bonded neighbour is any atom within about 1.3 times the sum of the covalent radii, which at a saddle can be a mere contact. Energies count from the surface before the step, with any arriving gas far away. Stiff vibrations are the harmonic ones above 1300 cm⁻¹, of the atoms around the reacting bonds alone. An atom's moment is that within its Voronoi cell. A slab's gap and edges are those of the whole thin slab at its k-points, surface states and underside included, so they aren't the material's own. Those points omit Γ, so they can overstate even the slab's gap, and serve only to compare states. The dipole is the whole cell's, and is positive where its positive end is on top. Bader's charges are left out where their basins were doubtful, and on a slab with covalent bonds between like atoms, where their signs can mislead. Hirshfeld's are on another scale, and are usually several times smaller. ", "in_order": [{"state": "the surface before the step", "is": "a minimum", "stiff_vibrations_per_cm": [2085, 2155], "bonded_neighbours_Å": {"Si47": "Si55 2.35, Ge38 2.38, Ge50 2.40, Ge39 2.41"}, "hirshfeld_charges_e": {"Si47": 0.0}, "gap_eV": {"r²SCAN+rVV10": 1.68, "HSE06-D3(BJ)": 2.07}, "band_edges_from_the_vacuum_eV": {"r²SCAN+rVV10": {"highest_filled": -5.06, "lowest_empty": -3.38}, "HSE06-D3(BJ)": {"highest_filled": -5.27, "lowest_empty": -3.2}}, "dipole_e_Å": 0.01}, {"state": "the arriving gas", "is": "an atom of H", "bonded_neighbours_Å": {"H81": "none"}, "hirshfeld_charges_e": {"H81": 0.0}, "moments_muB": {"molecule": 1.0, "H81": 1.0}}, {"state": "the path's start", "is": "no minimum, but the point from which DFT's free relaxation began, as the potential's search placed it", "energy_eV": -0.1, "lengths_Å": {"Si47–H81": 3.33}}, {"state": "the path's end", "is": "a minimum", "energy_eV": -1.19, "lengths_Å": {"Si47–H81": 1.51}, "stiff_vibrations_per_cm": [2013, 2062, 2140], "bonded_neighbours_Å": {"Si47": "H81 1.51, Si55 2.36, Ge50 2.41, Ge39 2.44", "H81": "Si47 1.51"}, "hirshfeld_charges_e": {"Si47": 0.04, "H81": -0.08}, "moments_muB": {"cell": 1.0, "Ge38": 0.46}, "gap_eV": {"r²SCAN+rVV10": 0.5, "HSE06-D3(BJ)": 0.81}, "dipole_e_Å": -0.06, "other_bonds_since_the_reactants": "Ge38–Si47 parted"}]}, "structures": {"about": "Positions in Å of the reacting groups and the atoms that hold them, with the vacuum along +z. The minima and saddles are r²SCAN+rVV10's. The slab is periodic in its plane, so two bonded atoms may be printed a cell apart.", "the path's start": "Ge38 11.05 8.33 12.38; Ge39 8.34 11.06 12.65; Si47 9.78 9.61 13.94; Ge50 8.80 7.77 15.15; Si55 11.58 10.60 15.09; H81 9.01 10.40 17.09", "the path's end": "Ge38 11.03 8.34 12.39; Ge39 8.36 11.04 12.65; Si47 9.46 9.93 14.53; Ge50 8.78 7.72 15.20; Si55 11.64 10.62 15.15; H81 8.70 10.69 15.60"}, "notes_on_the_results": {"doubts": ["By the path's end, Ge38–Si47 parted too. The search didn't ask for that, and the energies include it."]}, "run_times": ["search for the step's paths with the learned potential PET-MAD and D3(BJ), 2 runs (81 atoms): 836 to 2,082 s each on 16 vCPUs (AMD EPYC).", "starts for a second search with the learned potential PET-MAD and D3(BJ), 2 runs (81 atoms): 90 to 112 s each on 8 vCPUs (AMD EPYC).", "searches for saddles and their ends with a learned potential, and not DFT, 2 runs (81 atoms): 31 to 98 s each on one shared H100.", "search for the lowest product with the learned potential PET-MAD and D3(BJ) (81 atoms): 179 s on 16 vCPUs (AMD EPYC).", "single points of a molecule or a capped cluster in HSE06-D3(BJ), ωB97M-V, r²SCAN+rVV10, in a triple-zeta basis, in PySCF, 4 runs (25 to 29 atoms): 220 to 1,051 s each on 16 vCPUs (AMD EPYC, Intel Xeon).", "single points of a molecule or a capped cluster in HSE06-D3(BJ), ωB97M-V, r²SCAN+rVV10, in a triple-zeta basis, in PySCF (1 atoms): 7 s on 8 vCPUs (Intel Xeon).", "search for open lines to the bond with the learned potential PET-MAD and D3(BJ) (81 atoms): 357 s on 16 vCPUs (AMD EPYC).", "first guesses at the step's saddles with the learned potential PET-MAD and D3(BJ) (81 atoms): 124 s on 16 vCPUs (AMD EPYC).", "relaxations with a learned potential, and not DFT (81 atoms): 5 s on one shared H100.", "checks of the proposed structures with the learned potential PET-MAD and D3(BJ) (81 atoms): 17 s on 8 vCPUs (AMD EPYC).", "search for an intact product with the learned potential PET-MAD and D3(BJ) (81 atoms): 365 s on 16 vCPUs (AMD EPYC)."]}